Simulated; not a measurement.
{"formula": "TmFeO3", "space_group": "Pnma", "property": "formation and cohesive energy", "units": {"formation energy": "eV per atom"}, "notes": ["The measured volume is a single paper's, mostly at room temperature, and other papers' can differ from it by 1 or 2%.", "These energies are for 0 K, without zero-point motion, and without spin–orbit coupling unless their method names it.", "The starting structure is a measured one from the Crystallography Open Database, with 20 atoms in the primitive cell.", "Our PAW files hold the 4f electrons of Tm in the core, as those of a trivalent ion, so its 4f moments and levels are left out unless a method treats that shell by name.", "The ground states with a U are in r²SCAN+U (U = 2.5 eV on Fe) and PBE+U (U = 3.5 eV on Fe).", "Each ground state has the lowest of a few collinear magnetic orders, which needn't be the real crystal's.", "A method without structure_from relaxed the crystal itself. Its time sums all of its runs on this crystal, with any search of magnetic orders. A method with structure_from starts from that ground state, whose runs its time leaves out, and so does one with relaxed_again_from, which then relaxes the crystal by its own method. Runs on elements and free atoms, which many crystals share, are mostly left out too. Machines differ, so like runs' times can differ severalfold. K-points are counted before symmetry."], "calculated": {"the local density approximation": [{"method": "LDA", "program": "dft", "notes": ["The ground state's runs didn't search the filling of the open d or f shell, so a state of lower energy, perhaps with a gap, may have been missed.", "Its PAW files were made for PBE, and in tests two programs' LDA formation energies typically differed by 0.01 eV per atom, and by 0.02 in oxides."], "values": {"formation energy": -2.805}, "volume_above_measured_percent": -14.4, "magnetic_order": "ferromagnetic", "vCPU_hours": 14, "longest_run": "LDA relaxation (80 atoms, 48 k-points, spin-polarised, 6 steps): 14 min on 16 vCPUs (AMD EPYC)"}], "GGAs": [{"method": "BLYP", "program": "dft", "values": {"formation energy": -2.558}, "volume_above_measured_percent": 3.7, "magnetic_order": "antiferromagnetic", "vCPU_hours": 11, "longest_run": "BLYP relaxation (40 atoms, 48 k-points, spin-polarised, 22 steps): 5.9 min on 16 vCPUs (AMD EPYC)"}, {"method": "PBE", "program": "dft", "values": {"formation energy": -2.446}, "volume_above_measured_percent": 0.2, "magnetic_order": "antiferromagnetic", "vCPU_hours": 6.3, "longest_run": "PBE relaxation (20 atoms, 180 k-points, spin-polarised, 10 steps): 5.3 min on 16 vCPUs (Intel Xeon)"}, {"method": "PBEsol", "program": "dft", "notes": ["Its formation energy is from hcp Tm (space group P6_3/mmc), hcp Fe (space group P6_3/mmc, antiferromagnetic in PBEsol, unlike the real metal; PBEsol puts this form 37 meV per atom lower than bcc Fe) and O₂ molecules."], "values": {"formation energy": -2.528}, "volume_above_measured_percent": -4.1, "magnetic_order": "antiferromagnetic", "vCPU_hours": 15, "longest_run": "PBEsol single point (80 atoms, 24 k-points, spin-polarised, light settings): 12 min on 16 vCPUs (Intel Xeon)"}, {"method": "revPBE", "program": "dft", "values": {"formation energy": -2.3}, "volume_above_measured_percent": 2.6, "magnetic_order": "antiferromagnetic", "vCPU_hours": 3.8, "longest_run": "revPBE relaxation (20 atoms, 180 k-points, spin-polarised, 14 steps): 1.9 min on 16 vCPUs (AMD EPYC)"}, {"method": "RPBE", "program": "dft", "values": {"formation energy": -2.289}, "volume_above_measured_percent": 3.4, "magnetic_order": "antiferromagnetic", "vCPU_hours": 5.6, "longest_run": "RPBE relaxation (20 atoms, 200 k-points, spin-polarised, 16 steps): 4.2 min on 16 vCPUs (AMD EPYC)"}], "GGAs with dispersion forces": [{"method": "PBE+D3", "program": "dft", "values": {"formation energy": -2.517}, "volume_above_measured_percent": -1.6, "magnetic_order": "antiferromagnetic", "vCPU_hours": 11, "longest_run": "PBE+D3 relaxation (20 atoms, 200 k-points, spin-polarised, 14 steps): 16 min on 16 vCPUs (Intel Xeon)"}, {"method": "revPBE+D3", "program": "dft", "values": {"formation energy": -2.441}, "volume_above_measured_percent": -1.1, "magnetic_order": "antiferromagnetic", "vCPU_hours": 7.2, "longest_run": "revPBE+D3 relaxation (20 atoms, 200 k-points, spin-polarised, 14 steps): 6.5 min on 16 vCPUs (AMD EPYC)"}], "meta-GGAs": [{"method": "r²SCAN", "program": "dft", "values": {}, "volume_above_measured_percent": -2.0, "magnetic_order": "antiferromagnetic", "vCPU_hours": 2.2, "longest_run": "r²SCAN single point (40 atoms, 32 k-points, spin-polarised, light settings): 69 s on 16 vCPUs (Intel Xeon)"}, {"method": "r²SCAN+D3", "program": "dft", "values": {"formation energy": -2.901}, "volume_above_measured_percent": -2.8, "magnetic_order": "antiferromagnetic", "vCPU_hours": 1.9, "longest_run": "r²SCAN+D3 single point (40 atoms, 36 k-points, spin-polarised, light settings): 56 s on 16 vCPUs (Intel Xeon)"}, {"method": "r²SCAN+D4", "program": "dft", "values": {"formation energy": -2.912}, "volume_above_measured_percent": -2.6, "magnetic_order": "antiferromagnetic", "vCPU_hours": 2.2, "longest_run": "r²SCAN+D4 single point with band energies (20 atoms, 200 k-points, bands at 101 k-points, spin-polarised): 65 s on 16 vCPUs (Intel Xeon)"}, {"method": "r²SCAN+rVV10", "program": "dft", "values": {}, "volume_above_measured_percent": -2.9, "magnetic_order": "antiferromagnetic", "vCPU_hours": 1.9, "longest_run": "r²SCAN+rVV10 single point (40 atoms, 32 k-points, spin-polarised, light settings): 56 s on 16 vCPUs (Intel Xeon)"}], "functionals with a Hubbard U": [{"method": "PBE+U", "program": "dft", "is_fitted_to_such_measurements": true, "notes": ["The reference energies of O₂, F₂, Cl₂ and each metal with a U, and most values of U, were fitted to measured formation enthalpies, which may have included this crystal's."], "values": {"formation energy": -2.812}, "volume_above_measured_percent": 1.7, "magnetic_order": "antiferromagnetic", "vCPU_hours": 3.5, "longest_run": "PBE+U relaxation (20 atoms, 54 k-points, spin-polarised, 18 steps): 4.5 min on 16 vCPUs (Intel Xeon)"}, {"method": "r²SCAN+U", "program": "dft", "is_fitted_to_such_measurements": true, "notes": ["The reference energies of O₂, F₂, Cl₂ and each metal with a U, and most values of U, were fitted to measured formation enthalpies, which may have included this crystal's."], "values": {}, "volume_above_measured_percent": -1.3, "magnetic_order": "antiferromagnetic", "vCPU_hours": 1.8, "longest_run": "r²SCAN+U single point (40 atoms, 18 k-points, spin-polarised, light settings): 61 s on 4 vCPUs (AMD EPYC)"}], "hybrid functionals": [{"method": "B3LYP", "program": "dft", "values": {"formation energy": -2.879}, "volume_above_measured_percent": 1.1, "magnetic_order": "antiferromagnetic", "vCPU_hours": 9.5, "longest_run": "B3LYP relaxation (20 atoms, 24 k-points, spin-polarised, 7 steps): 9.5 min on 16 vCPUs (AMD EPYC)"}, {"method": "HSE06", "program": "dft", "values": {"formation energy": -2.792}, "volume_above_measured_percent": -1.7, "magnetic_order": "antiferromagnetic", "vCPU_hours": 10, "longest_run": "HSE06 relaxation (20 atoms, 24 k-points, spin-polarised, 5 steps): 11 min on 16 vCPUs (AMD EPYC)"}, {"method": "HSE06+D3", "program": "dft", "values": {}, "volume_above_measured_percent": -3.7, "magnetic_order": "antiferromagnetic", "vCPU_hours": 11, "longest_run": "HSE06+D3 relaxation (20 atoms, 24 k-points, spin-polarised, 5 steps): 9.8 min on 16 vCPUs (AMD EPYC)"}, {"method": "HSEsol", "program": "dft", "values": {"formation energy": -2.881}, "volume_above_measured_percent": -4.2, "magnetic_order": "antiferromagnetic", "vCPU_hours": 9.5, "longest_run": "HSEsol relaxation (20 atoms, 24 k-points, spin-polarised, 6 steps): 8.7 min on 16 vCPUs (AMD EPYC)"}, {"method": "PBE0", "program": "dft", "values": {}, "volume_above_measured_percent": -1.7, "magnetic_order": "antiferromagnetic", "vCPU_hours": 9.6, "longest_run": "PBE0 relaxation (20 atoms, 24 k-points, spin-polarised, 5 steps): 8.4 min on 16 vCPUs (Intel Xeon)"}, {"method": "r²SCAN0", "program": "dft", "values": {"formation energy": -3.083}, "volume_above_measured_percent": -3.0, "magnetic_order": "antiferromagnetic", "vCPU_hours": 9.7, "longest_run": "r²SCAN0 relaxation (20 atoms, 24 k-points, spin-polarised, 5 steps): 9.3 min on 16 vCPUs (AMD EPYC)"}, {"method": "r²SCANh", "program": "dft", "values": {"formation energy": -2.951}, "volume_above_measured_percent": -2.4, "magnetic_order": "antiferromagnetic", "vCPU_hours": 8.2, "longest_run": "r²SCANh relaxation (20 atoms, 24 k-points, spin-polarised, 4 steps): 6.0 min on 16 vCPUs (Intel Xeon)"}]}}